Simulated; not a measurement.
{"formula": "Ba2WO3F4", "space_group": "Cc", "property": "point defect", "of": {"defect": "O vacancy", "site": ["O", "4a", 0.0583, 0.4077, 0.1783]}, "method": {"name": "DD-RSH-CAM supercell at one k-point, with the atoms held where r²SCAN left them after a search in PBEsol, and corrected for its size", "program": "VASP 6.6.1, with our DFT code for the band gap and the permittivities, and pydefect 0.10.1 for the correction", "known_error": "Seven anion vacancies' levels were 0.2 eV from measured ones on average."}, "notes": ["Only the nearest neighbours are listed, so longer bonds may be left out.", "The remaining notes are on the crystal's structure and ground state.", "In a wide-gap oxide of Ti, V, Nb, Ta, Mo or W, the gap in r²SCAN is typically 0 to 15% below the measured edge of absorption, by our tests.", "With spin–orbit coupling a gap in r²SCAN is usually too narrow, so it needn't be nearer the real one than the gap without."], "caution": "Some of these results are doubtful; see the notes after them.", "structure": {"cell": {"a": 11.481, "b": 9.438, "c": 7.186, "beta": 126.06}, "sites": [["Ba", "4a", 0, 0.1181, 0], ["Ba", "4a", 0.2076, 0.3246, 0.6716], ["W", "4a", 0.3827, 0.031, 0.5483], ["O", "4a", 0.0583, 0.4077, 0.1783], ["O", "4a", 0.2833, 0.1835, 0.3929], ["O", "4a", 0.3674, 0.0607, 0.7919], ["F", "4a", 0.0022, 0.1507, 0.3785], ["F", "4a", 0.1886, 0.0834, 0.893], ["F", "4a", 0.32, 0.4628, 0.0567], ["F", "4a", 0.4619, 0.1664, 0.1905]], "relaxed_in": "r²SCAN", "starting_structure": "a calculated one from the Materials Project"}, "values": {"host_band_gap_eV": 7.4, "stable_charges": [2, 1, 0], "further_charges_may_be_stable": true, "transition_levels": [{"charges": "+2/+1", "above_valence_band_eV": 4.57, "below_conduction_band_eV": 2.83}, {"charges": "+1/0", "above_valence_band_eV": 6.55, "below_conduction_band_eV": 0.85}]}, "ground_state": {"method": "r²SCAN", "program": "our DFT code", "energy_above_hull_meV_per_atom": 0, "magnetic_order": "none"}, "notes_on_the_results": {"notes": ["Charges from +2 to 0 were calculated, in a supercell of 80 atoms whose images lie 11.5 Å apart. There, at one mean-value k-point, away from Γ, VASP relaxed seven defect structures with PBEsol, and then, with r²SCAN, the best at each charge that the defect held. A relaxation stops, often at its first step in the second functional, once it is predicted to gain under 4 meV more in the first or 8 meV in the second, and that gain is counted. One that runs out of steps may have up to 50 meV left. The size correction (after Kumagai and Oba) uses a static permittivity of 10.4 to 19.5 by axis. Of three sites it is on the one that is lowest at a charge of +2, by 0.12 and 0.48 eV in PBEsol. Its other charges were started only there, and on another site its levels may differ.", "VASP then ran DD-RSH-CAM on three of the defect's structures and on the perfect cell, with the atoms held. Those are the states that were stable in r²SCAN or might become so, and the hybrid hasn't tested any other charge. The valence-band top is the perfect cell's highest level, moved by r²SCAN's step from its k-point to the true top, and the gap of 7.4 eV is DD-RSH-CAM's by our DFT code. These values leave out spin–orbit coupling, which narrows the ground state's gap by 0.11 eV. DD-RSH-CAM's share of exact exchange falls from 100% at short range to 33% at long range, which is the inverse of the crystal's electronic permittivity, and is half way between at 0.3 Å. Where a band edge is made of d levels whose shell isn't full, DD-RSH-CAM's gap can be far too wide: by 1 to 3 eV in the monoxides from MnO to NiO (Liu et al., 2020, J. Phys.: Condens. Matter 32, 015502). In our tests it is 0.7 eV too wide in TiO₂, whose shell is empty, and in LiCoO₂, whose cobalt has no moment, it is 6.5 eV where HSE06 gives 4.2.", "As the Fermi level rises through the gap, the defect's charge goes from +2 to +1, then 0. (+2/+1) lies 4.57 eV above the valence-band top and 2.83 eV below the conduction-band bottom. (+1/0) lies 6.55 eV above the valence-band top and 0.85 eV below the conduction-band bottom. No negative state was found to be stable in the gap.", "Counting from the valence-band top, the study from r²SCAN's energies, in HSE06's gap of 5.3 eV, has (+2/+1) at 3.66 eV; (+1/0) at 4.74 eV. That puts (+2/+1) 1.63 eV and (+1/0) 0.56 eV below HSE06's conduction-band bottom.", "At a charge of +2, one F atom nearby moves 2.7 Å, into the empty site, and then has 1 W at 1.91 Å. At a charge of +1, with one unpaired electron and 82% of the atoms' spin on one W, one F atom nearby moves 2.7 Å, into the empty site, and then has 1 W at 1.95 Å. At a charge of 0, one F atom nearby moves 2.7 Å, into the empty site, and then has 1 W at 1.98 Å and 1 Ba at 2.89 Å.", "At a charge of 0, DD-RSH-CAM leaves a force of 2.3 eV/Å, net of any in the perfect cell, on an atom, so that state might gain up to some tenths of an eV by relaxing.", "No run was made at a negative charge, since the search stops where PBEsol shows no level of the defect's own for more electrons, so such a state isn't ruled out.", "The study in r²SCAN has these doubts, which the hybrid hasn't tested. With the Fermi level at the conduction-band bottom, F on O's site and a distant vacancy of F together cost 1.6 eV less, so there this vacancy may turn into such a pair."]}, "run_times": {"this_property": ["Our DFT code, r²SCAN DFPT permittivity and Born charges with their ground state (20 atoms, 32 k-points, further k-points of its own for the field's response): 19 s on 16 vCPUs (AMD EPYC).", "Our DFT code, RPA@r²SCAN dielectric matrix at one q-point with its ground state (20 atoms, 2 k-points, 1,313 empty bands, 150 eV screening cutoff): 19 s on 16 vCPUs (AMD EPYC).", "Our DFT code, DD-RSH-CAM single point (20 atoms, 18 k-points): 35 s on 16 vCPUs (Intel Xeon 6975P-C).", "Our DFT code, DD-RSH-CAM's screened stand-in single point with band energies (20 atoms, 18 k-points, bands at 2 k-points): 3.1 min on 16 vCPUs (Intel Xeon).", "Our DFT code, r²SCAN single point (20 atoms, 32 k-points): 19 s on 4 vCPUs (Intel Xeon).", "Our DFT code, HSE06 single point with band energies (20 atoms, 18 k-points, bands at 2 k-points): 53 s on 16 vCPUs (AMD EPYC).", "Our DFT code, r²SCAN single point with band energies (20 atoms, 60 k-points, bands at 4 k-points): 28 s on 4 vCPUs (Intel Xeon).", "Our DFT code, r²SCAN DFPT Γ-point phonons, permittivity and Born charges with their ground state (20 atoms, 32 k-points, further k-points of its own for the field's response): 57 s on 16 vCPUs (AMD EPYC).", "pydefect, finite-size charge corrections, 9 runs: 2 to 4 s each on 4 vCPUs, summing to 22 s.", "Its runs, timed or not, include those on the perfect crystal, and the semilocal search for the defect's structures."]}}